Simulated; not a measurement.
{"formula": "VMo3Se8", "space_group": "P-6m2", "property": "band gap", "method": {"name": "HSE06, without phonons or spin–orbit coupling", "program": "dft", "known_error": "In our tests on 44 magnetic insulators of 3d metals, HSE06 missed the measured gap, mostly an edge of absorption, by 0.7 eV on average, and was usually too wide."}, "notes": ["The least direct gap is taken within one spin.", "HSE06 can open a false gap in a magnetic chalcogenide, pnictide or intermetallic compound of V, Cr, Fe, Co or Ni that is really a metal, or make a real gap far too wide: in one of our tests three times the measured one.", "The remaining notes are on the crystal's structure and ground state.", "r²SCAN+rVV10 can give a metal moments that are too large, or that the real one lacks, and can choose the wrong order."], "caution": "The crystal's structure or ground state is in some doubt; see the notes after the results.", "values": {"band_gap_eV": 0.18, "gap_type": "indirect", "valence_top_at": "A", "conduction_bottom_at": "K", "least_direct_gap_eV": 0.51, "least_direct_gap_at": "K"}, "structure": {"cell": {"a": 3.315, "c": 26.051}, "sites": [["V", "1a", 0, 0, 0], ["Mo", "1d", "1/3", "2/3", 0.5], ["Mo", "2g", 0, 0, 0.2496], ["Se", "2g", 0, 0, 0.4365], ["Se", "2h", "1/3", "2/3", 0.0609], ["Se", "2i", "2/3", "1/3", 0.1862], ["Se", "2i", "2/3", "1/3", 0.3131]], "relaxed_in": "r²SCAN+rVV10", "starting_structure": "a calculated one, made by putting other elements into a structure from the Materials Project or the Crystallography Open Database and relaxing it with the learned potential PET-OMat"}, "ground_state": {"method": "r²SCAN+rVV10", "program": "dft", "energy_above_hull_meV_per_atom": 3, "band_gap_eV": 0.0, "magnetic_order": "ferromagnetic", "kind_of_order_is_decided_in_this_method": false}, "notes_on_the_results": {"notes": ["Both edges belong to the majority spin.", "The remaining notes are on the crystal's structure and ground state.", "The magnetic order is undecided, since the lowest states are too close to rank with confidence.", "The V ions lie on a symmetry axis and, by a rough count from the net moment, may have their d level partly filled, and no run started from a Jahn–Teller distortion that alternates from ion to ion. So r²SCAN+rVV10 could have missed a gap that needs such a distortion, or an order of the orbitals or charges.", "The ground state's bands, in r²SCAN+rVV10, touch or overlap only slightly, and that functional can close a real gap."]}, "run_times": {"this_property": ["HSE06 single point with band energies, 2 runs (12 atoms, 64 k-points, spin-polarised): 2.2 min (bands at 3 k-points) and 2.3 min (bands at 5 k-points) on 16 vCPUs (AMD EPYC).", "PBEsol+U single point (12 atoms, 25 k-points, spin-polarised): 88 s on 4 vCPUs (AMD EPYC).", "PBEsol+U search for the lowest filling of the orbitals (12 atoms, 25 k-points, spin-polarised, light settings): 7.3 min on 4 vCPUs (AMD EPYC).", "PBEsol+U single point (12 atoms, 25 k-points, spin-polarised): 20 s on 4 vCPUs (AMD EPYC).", "HSE06 single point with band energies (12 atoms, 64 k-points, bands at 5 k-points, spin-polarised): 7.1 min on 16 vCPUs (AMD EPYC).", "Together these used 3.7 vCPU-hours."]}}